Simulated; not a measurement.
{"formula": "MnTe2", "space_group": "P-3m1", "property": "magnetic ground state among collinear orders", "method": {"name": "r²SCAN+rVV10", "program": "dft", "known_error": "On metals of V to Ni other than oxides and halides in our tests, it told rightly whether a magnet has a net moment or is an antiferromagnet in 82 of 96, made strong magnets' net moments 14% too large on average, and gave moments to 13 of 22 that have no magnetic order. Its competing phases and elements may have used any of our builds. Put on one zero, their energies agreed within 0.13 meV per atom in nine of ten, but about one magnetic run in fifty ended in another state."}, "notes": ["The moments are spins alone, and a site's is that within a sphere whose radius is about 0.4 of its atom's shortest bond.", "The values with spin–orbit coupling rest on a further run, with no atom moved and the spins started along c. All the others leave it out.", "The polarisation is averaged over about 0.1 eV.", "Moments that are too large can reverse the polarisation's sign, as they do in iron.", "In our tests, without rVV10, r²SCAN made most magnetic metals' net moments too large, a few by over half. A weak moment can be several times too large, and even a large one may not be real.", "r²SCAN's large moments on Mn made several metals' volumes over 5% too large in our tests."], "caution": "Some of these results are doubtful; see the notes after them.", "values": {"magnetic_order": "ferromagnetic", "kind_of_order_is_decided_in_this_method": true, "net_moment_μB_per_formula_unit": 3.14, "magnetisation_T": 0.46, "site_moments_μB": {"Mn": 3.67, "Te": -0.21}, "spin_polarisation_at_fermi_level_percent": 68, "with_spin_orbit": {"sizes_of_spin_moments_μB": {"Mn": 3.68, "Te": 0.2}, "net_spin_moment_μB_per_formula_unit": 3.2}, "without_it_on_the_same_k_points": {"sizes_of_spin_moments_μB": {"Mn": 3.67, "Te": 0.21}, "net_spin_moment_μB_per_formula_unit": 3.16}, "list_of_orders": [{"order": "parallel spins", "energy_meV_per_magnetic_atom": 0}, {"order": "spins opposed in none of the Mn–Mn pairs at 3.93 Å, half at 5.89 Å and none at 6.80 Å", "energy_meV_per_magnetic_atom": 42}, {"order": "spins opposed in none of the Mn–Mn pairs at 3.93 Å, all at 5.89 Å and none at 6.80 Å", "energy_meV_per_magnetic_atom": 71}, {"order": "spins opposed in 2/3 of the Mn–Mn pairs at 3.93 Å, none at 5.89 Å and 1/3 at 6.80 Å", "energy_meV_per_magnetic_atom": 107}]}, "measured": ["Measured on MnTe2 (cubic, Pa-3): ordered moment 5 μB (for Mn, 4.2 K).", "Measured on MnTe2 (pyrite, Pa-3): ordered moment 5 μB (for Mn)."], "structure": {"cell": {"a": 3.916, "c": 5.943}, "sites": [["Mn", "1a", 0, 0, 0], ["Te", "2d", "1/3", "2/3", 0.253]], "relaxed_in": "r²SCAN+rVV10", "starting_structure": "a calculated one from the Alexandria database"}, "ground_state": {"method": "r²SCAN+rVV10", "program": "dft", "energy_above_hull_meV_per_atom": 0}, "notes_on_the_results": {"notes": ["By their coarse meshes of k-points, the list's energies can be several meV off.", "This is the lowest state found from seven collinear starts. The list's distances and energies, per Mn, are from rougher runs with fewer k-points, on the structure relaxed from parallel spins. With the two compared states relaxed and with the full k-points, the best other state of short period (spins opposed in none of the pairs at 3.93 Å, all at 5.89 Å and none at 6.80 Å) lies 72 meV per Mn higher. An order that turns over less often, as with two layers up and two down, or unevenly, as with one spin in four, lies closer to parallel spins, at +42 meV per Mn in the rougher runs, but isn't counted as the best other state. The list leaves out further states, from +107 up."]}}